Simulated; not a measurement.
{"series": "CH3C(CH2)O* → CH3C(CH)O* + H*, on the clean faces of conductors", "what_changes": "the face", "about": "These values are gathered from the members' own records, and the series may have further members that aren't given here. A pair of members is compared in the methods that have both. The methods disagree on it if two put it in opposite orders, each by more than any stated margin, and it's otherwise too close to tell if one is within that margin. Signs are counted likewise. A percentage is null where the mean size is within the margin. Agreement between methods doesn't show that they're right.", "quantities": [{"quantity": "the reaction's energy, in eV", "methods_and_checks": ["Plane-wave PAW DFT. rev-vdW-DF2 made the structures and vibrations, from starts that learned potentials proposed, and r²SCAN+rVV10, optB88-vdW and RPBE are single points on those structures. optB88-vdW is close kin to rev-vdW-DF2, so their agreement shows little, and RPBE has no dispersion, so it binds large fragments too weakly. A star marks what is adsorbed. Each fragment is alone in its cell on a clean face, where a film that grows is crowded and rough. Energies are electronic, with no zero-point energy unless they say so. Against 9 binding energies of H, O and small molecules on Ru, Rh and Ir, derived from measurements, the mean absolute error was 0.33 eV (29% of the mean size) in rev-vdW-DF2, 0.49 (43%) in r²SCAN+rVV10, 0.33 (29%) in optB88-vdW and 0.29 (25%) in RPBE. In rev-vdW-DF2, all of them were too strong. RPBE's error is mostly that of NH₃ and two alkanes, which it binds too weakly or not at all. In rev-vdW-DF2, 7 differences between them of over 0.2 eV (0.61 on average) were 25% off, and 100% had the right sign. So rev-vdW-DF2 missed our pass mark (0.2 eV and 25%, with differences under 50% off and 85% right in sign). Trends between faces are barely tested. No measured case had a halogen, a precursor or a large ligand, or was on Mo or a compound."], "members": [{"member": "Cu(111)", "rev-vdW-DF2": 0.39, "r²SCAN+rVV10": 0.33, "optB88-vdW": 0.45, "RPBE": 0.27}, {"member": "Mo(110)", "rev-vdW-DF2": -0.43, "r²SCAN+rVV10": -0.52, "optB88-vdW": -0.38, "RPBE": -0.38}, {"member": "Pt(111)", "rev-vdW-DF2": -0.17, "r²SCAN+rVV10": -0.3, "optB88-vdW": -0.05, "RPBE": -0.02}, {"member": "Ru(0001)", "rev-vdW-DF2": -0.35, "r²SCAN+rVV10": -0.34, "optB88-vdW": -0.33, "RPBE": -0.52}, {"member": "TiN(100)", "rev-vdW-DF2": 1.07, "r²SCAN+rVV10": 0.91, "optB88-vdW": 0.98, "RPBE": 0.88}, {"member": "W(110)", "rev-vdW-DF2": -0.57, "r²SCAN+rVV10": -0.73, "optB88-vdW": -0.49, "RPBE": -0.55}], "agreement": {"margin": 0.05, "all methods but RPBE": {"on_each_member's_sign": {"agree": 5, "disagree": 0, "too_close_to_tell": 1}, "on_each_pair's_order": {"agree": 13, "disagree": 0, "too_close_to_tell": 2}}, "all methods": {"on_each_member's_sign": {"agree": 5, "disagree": 0, "too_close_to_tell": 1}, "on_each_pair's_order": {"agree": 12, "disagree": 1, "too_close_to_tell": 2}}, "r²SCAN+rVV10 against rev-vdW-DF2": {"on_each_member's_sign": {"agree": 6, "disagree": 0}, "on_each_pair's_order": {"agree": 14, "disagree": 0, "too_close_to_tell": 1}, "mean_difference": -0.0983, "mean_absolute_difference_as_percent_of_the_mean_size": 20.5, "mean_absolute_difference_in_changes_between_members_as_percent_of_their_mean_size": 11.0}, "optB88-vdW against rev-vdW-DF2": {"on_each_member's_sign": {"agree": 5, "disagree": 0, "too_close_to_tell": 1}, "on_each_pair's_order": {"agree": 14, "disagree": 0, "too_close_to_tell": 1}, "mean_difference": 0.04, "mean_absolute_difference_as_percent_of_the_mean_size": 14.1, "mean_absolute_difference_in_changes_between_members_as_percent_of_their_mean_size": 11.4}, "RPBE against rev-vdW-DF2": {"on_each_member's_sign": {"agree": 5, "disagree": 0, "too_close_to_tell": 1}, "on_each_pair's_order": {"agree": 13, "disagree": 1, "too_close_to_tell": 1}, "mean_difference": -0.0433, "mean_absolute_difference_as_percent_of_the_mean_size": 23.5, "mean_absolute_difference_in_changes_between_members_as_percent_of_their_mean_size": 23.1}}}, {"quantity": "the barrier, as the rise from the reactants to the highest of them, the top and the products, in eV", "methods_and_checks": ["Plane-wave PAW DFT. rev-vdW-DF2 made the structures and vibrations, from starts that learned potentials proposed, and r²SCAN+rVV10, optB88-vdW and RPBE are single points on those structures. optB88-vdW is close kin to rev-vdW-DF2, so their agreement shows little, and RPBE has no dispersion, so it binds large fragments too weakly. A star marks what is adsorbed. Each fragment is alone in its cell on a clean face, where a film that grows is crowded and rough. Energies are electronic, with no zero-point energy unless they say so. Against 15 barriers of small molecules on Ru, Rh, Ir and NiAl, derived from measurements (three are those of functionals that match molecular beams, one of them RPBE), the mean absolute error was 0.41 eV (46% of the mean size) in rev-vdW-DF2, 0.50 (55%) in r²SCAN+rVV10, 0.35 (39%) in optB88-vdW and 0.16 (18%) in RPBE. On average rev-vdW-DF2 put the 7 from the gas 0.56 eV (77%) too low, the 5 splittings on the surface 0.29 eV (31%) too low and the 3 recombinations 0.28 eV (22%) too high. In rev-vdW-DF2, 29 differences between them of over 0.2 eV (0.87 on average) were 58% off, and 86% had the right sign. So rev-vdW-DF2 missed our pass mark (0.2 eV and 25%, with differences under 50% off and 85% right in sign). RPBE met it. Trends between faces are barely tested. No measured case had a halogen, a precursor or a large ligand, or was on Mo or a silicide."], "members": [{"member": "Cu(111)", "rev-vdW-DF2": 1.1, "r²SCAN+rVV10": 1.07, "optB88-vdW": 1.19, "RPBE": 1.14}, {"member": "Mo(110)", "rev-vdW-DF2": 0.44, "r²SCAN+rVV10": 0.46, "optB88-vdW": 0.47, "RPBE": 0.47}, {"member": "Pt(111)", "rev-vdW-DF2": 0.56, "r²SCAN+rVV10": 0.51, "optB88-vdW": 0.67, "RPBE": 0.71}, {"member": "Ru(0001)", "rev-vdW-DF2": 0.3, "r²SCAN+rVV10": 0.33, "optB88-vdW": 0.34, "RPBE": 0.22}, {"member": "TiN(100)", "rev-vdW-DF2": 1.32, "r²SCAN+rVV10": 1.34, "optB88-vdW": 1.4, "RPBE": 1.27}, {"member": "W(110)", "rev-vdW-DF2": 0.41, "r²SCAN+rVV10": 0.41, "optB88-vdW": 0.45, "RPBE": 0.43}], "agreement": {"margin": 0.05, "all methods but RPBE": {"on_each_member's_sign": {"agree": 6, "disagree": 0}, "on_each_pair's_order": {"agree": 13, "disagree": 0, "too_close_to_tell": 2}}, "all methods": {"on_each_member's_sign": {"agree": 6, "disagree": 0}, "on_each_pair's_order": {"agree": 13, "disagree": 0, "too_close_to_tell": 2}}, "r²SCAN+rVV10 against rev-vdW-DF2": {"on_each_member's_sign": {"agree": 6, "disagree": 0}, "on_each_pair's_order": {"agree": 13, "disagree": 0, "too_close_to_tell": 2}, "mean_difference": -0.00167, "mean_absolute_difference_as_percent_of_the_mean_size": 3.6, "mean_absolute_difference_in_changes_between_members_as_percent_of_their_mean_size": 7.8}, "optB88-vdW against rev-vdW-DF2": {"on_each_member's_sign": {"agree": 6, "disagree": 0}, "on_each_pair's_order": {"agree": 14, "disagree": 0, "too_close_to_tell": 1}, "mean_difference": 0.065, "mean_absolute_difference_as_percent_of_the_mean_size": 9.4, "mean_absolute_difference_in_changes_between_members_as_percent_of_their_mean_size": 8.1}, "RPBE against rev-vdW-DF2": {"on_each_member's_sign": {"agree": 6, "disagree": 0}, "on_each_pair's_order": {"agree": 14, "disagree": 0, "too_close_to_tell": 1}, "mean_difference": 0.0183, "mean_absolute_difference_as_percent_of_the_mean_size": 9.0, "mean_absolute_difference_in_changes_between_members_as_percent_of_their_mean_size": 19.6}}}]}